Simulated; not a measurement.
{"formula": "Na3BiCl6", "space_group": "C2", "property": "spin–orbit splittings at the band edges", "method": {"name": "r²SCAN with spin–orbit coupling", "program": "dft", "known_error": "In our tests on 11 semiconductors with no atom heavier than tellurium, r²SCAN's split-off energies were typically 5% under the measured ones (in Carrier and Wei, arXiv:cond-mat/0403409), while its gaps are usually too narrow, and its spin splittings have had only one test against measurement (Sakano et al., arXiv:1205.3005)."}, "notes": ["The bands, and so the gap, were made self-consistent with spin–orbit coupling, with no atom moved.", "Coordinates of k are in the reciprocal axes of the conventional cell.", "The remaining notes are on the crystal's structure and ground state.", "Without spin–orbit coupling, the gap in r²SCAN+rVV10 of a compound of Pb, Bi or Po can be far wider than the real one, as it is in PbTe and Bi₂Te₃.", "With spin–orbit coupling a gap in r²SCAN+rVV10 is usually too narrow, so it needn't be nearer the real one than the gap without."], "values": {"r²SCAN_gap_without_the_coupling_eV": 4.44, "r²SCAN_gap_with_the_coupling_eV": 3.38, "valence_top_at": "near k = (0.23, 0.03, 0.27)", "conduction_bottom_at": "near k = (0.22, 1, −0.17)", "valence_spin_splitting_meV": 4, "conduction_spin_splitting_meV": 13}, "structure": {"cell": {"a": 6.966, "b": 11.982, "c": 6.775, "beta": 110.5}, "sites": [["Na", "2a", 0, 0, 0], ["Na", "2a", 0, 0.3293, 0], ["Na", "2b", 0, 0.8342, 0.5], ["Bi", "2a", 0, 0.6597, 0], ["Cl", "4c", 0.2336, 0.823, 0.2398], ["Cl", "4c", 0.2418, 0.6675, 0.7604], ["Cl", "4c", 0.2502, 0.4942, 0.2363]], "relaxed_in": "r²SCAN+rVV10", "starting_structure": "a guess, made by putting other elements into another crystal's structure, and relaxing or resizing it with learned potentials"}, "ground_state": {"method": "r²SCAN+rVV10", "program": "dft", "energy_above_hull_meV_per_atom": 8, "magnetic_order": "none"}, "notes_on_the_results": {"notes": ["Without the coupling, the conduction edge at the zone-boundary point k = (0, 0, 0.5) has three levels within 602 meV. With it, the second pair of levels there lies 1.73 eV higher than the first, and the third 2.14 eV higher. The closest fit to one threefold level has a split-off energy of 1.88 eV. That doesn't count as a value, since levels so far apart may be unrelated, and fit by chance.", "Without the coupling, the valence edge isn't a threefold level that lies clear of the other bands, so it gets no split-off energy.", "Spins at the valence edge: the band's two branches lie 3.5 meV apart. The edge is a valley away from the k-points at which time reversal makes them meet, so it has no linear coefficient.", "Spins at the conduction edge: the band's two branches lie 13 meV apart, with their spins roughly along [2 0 3]. The edge is a valley away from the k-points at which time reversal makes them meet, so it has no linear coefficient. Of such points the band comes nearest to the edge at the zone-boundary point k = (0, 1, 0), 15 meV higher, near which its branches part by 2αk, with α of 0.11 eV Å roughly along [1 0 3] and next to nothing across it."]}, "run_times": {"this_property": ["r²SCAN single point, 2 runs (10 atoms): 14 s (36 k-points) and 29 s (180 k-points) on 4 vCPUs (Intel Xeon).", "r²SCAN single point with band energies, 3 runs (10 atoms, 36 k-points): from 18 s (bands at 17 k-points) to 32 s (bands at 70 k-points) on 4 vCPUs (Intel Xeon), summing to 70 s.", "r²SCAN+SOC single point with band energies (10 atoms, 36 k-points, with a search for the band edges over many further k-points): 95 s on 16 vCPUs (Intel Xeon).", "Together these used 33 vCPU-minutes."]}}